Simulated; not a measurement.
{"property": "formation energy and charge levels of a defect in a 2D semiconductor or insulator", "host": "monolayer PtSe₂ (1T)", "formula": "PtSe2", "defect": "Cl on a site of Se beside a vacancy on a site of Se in the same plane of atoms", "symbol": "Cl_Se–v_Se", "series": ["Atoms on a site of Se, beside a vacancy on a site of Se in the same plane of atoms, in monolayer PtSe₂, with what is put in changing", "Monolayers with Cl on the site of an anion beside a vacancy on the site of an anion in the same plane of atoms, with the host changing"], "method": "Plane-wave PAW DFT in our DFT code, on a free-standing monolayer that repeats only in its plane, with no symmetry and no vibrations. r²SCAN+rVV10 made 70 rough relaxations in a cell of 36 sites at one k-point, from different sites, remade bonds, random moves and net spins, and from the lowest neutral shapes among 120 relaxations in a learned potential. The search had no starts from the learned potential PET-MAD. In 3,051 other cases its starts gave a neutral form over 0.1 eV (4% of a typical gap) below the other first starts' in 1.0%, and such a form of another defect in 2.4%. That test covered only neutral states. r²SCAN+rVV10 relaxed the lowest few at each charge in the main cell of 75 sites at Γ, and HSE06, which has no dispersion here, relaxed the lowest few of those, and each charge's shape at the next. r²SCAN+rVV10 also tried HSE06's lowest. rev-vdW-DF2 relaxed only r²SCAN+rVV10's lowest, or failing that HSE06's. Each of these three functionals has its own lattice, which is held. Forces were brought under 0.025 eV/Å. The charges from −2 to +2 were tried. The screened hybrid is a single point on HSE06's structure. It is r²SCAN with a share of exact exchange that follows the sheet's calculated screening, from 6% at short range to 100% at long range. Spin–orbit coupling is only in the values that name it, which are single points with any moment along the normal. Each listed charge's lowest state in the main cell was tested by our DFT code's search for lower electronic states. A charged cell is corrected to a lone defect by our own form of the dielectric-slab correction (after Komsa and others, Phys. Rev. X 4, 031044), with r²SCAN+rVV10's static polarisabilities and the far atoms' potentials. The large cell has 192 sites.", "lab_check_and_known_error": "This kind missed its lab check for levels, sites and ionisation energies, and passed it for the type of doping. The levels were measured by tunnelling in Mo and W dichalcogenides on substrates, while these sheets are free, and are themselves uncertain by 0.1 to 0.35 eV. With spin–orbit shifts added, HSE06's one-electron levels missed 21 measured depths by 0.30 eV on average (14% of the gap, against a mark of 10%), mostly by being shallower, and ordered 87% of clearly different pairs rightly. Its charge transition levels missed 12 by 0.29 eV (15%), the screened hybrid's by 0.27 (14%), and both ordered only 55% rightly. HSE06 had the measured type of doping in 24 of 26 cases, and the site, shape or spin in 10 of 14, some of them measured on thicker crystals, and two hosts' ionisation energies missed by 3% on average. Before doubtful measurements were set aside those were 25 of 29, 10 of 15 and, for three hosts, 6%. No formation energy was checked against a measurement. In r²SCAN+rVV10, and mostly in Mo and W dichalcogenides, a cell about twice as large moved formation energies and levels by 0.02 eV on average (under 1% of the mean energy or gap), though a shallow carrier's can move by 0.2. In that functional VASP repeated 49 formation energies to 0.02 eV on average (0.7% of their mean size), and 99 levels to under 0.01 eV (0.3% of the gap). In 59 cases from across this kind, a search with three times the starts found an HSE06 state that was over 0.1 eV lower (4% of a typical gap) at 10 of 195 charges, by up to 0.85 eV, though at none in a Mo or W dichalcogenide.", "definitions": "A defect counts as named while its guests stay near their sites and no other atom leaves its own by most of a bond. Other defects of the same atoms, such as swaps, weren't searched in full. Charge transition levels are thermodynamic, between the lowest shapes and spins found at each charge, and include the weakly screened energy of charging a sheet in vacuum. Of the band gaps, only the screened hybrid's and G₀W₀'s have that energy too, so a level just beyond another method's edge (a negative depth) can be inside a free sheet's gap. The screened hybrid's depths can be a few tenths of an eV too large, as its gap is mostly wider than G₀W₀'s and lacks spin–orbit coupling. A substrate or a dielectric would narrow the gap, and make donors and acceptors shallower. A carrier spreads over the cell if its mean weight on the outer half of the atoms is over 60% of that on all. A charge that is only such a carrier isn't counted, and a method that doesn't hold a charge has no value for its levels. A defect that is positive at mid-gap acts as a donor, and one that is negative as an acceptor, while a neutral one may still be a deep trap. There two charges are given where a level lies within 0.1 eV, and a neutral defect's spread carrier counts as given up. The screening length is 2π times the in-plane polarisability. One-electron levels are Kohn–Sham eigenvalues above that method's valence band, aligned by the far atoms with no charge correction. They're among the ten bands on either side of the last filled one, less those that spread over the cell. Without spin or spin–orbit coupling each holds two electrons. HSE06's solid reservoirs have r²SCAN+rVV10's cells, which are scaled to its own minimum unless they hold layers, chains or molecules. In a limit that is rich in one of the host's elements, the monolayer sets the other's, and no further compound is considered. A method in which the monolayer is unstable against its elements has no such limits. Heights count from the bent sheet, and nearest atoms are in Å from the defect's middle, with z along the normal. Moments are Hirshfeld's. A small v is a vacancy.", "notes": ["HSE06 suits metals poorly, so its formation energies that rest on metallic Pt are less sure, though the levels don't rest on that. In HSE06, r²SCAN+rVV10 and rev-vdW-DF2 that metal has a cohesion of about 4.9, 6.1 and 5.9 eV an atom.", "Cl_Se–v_Se(+2) fits the model of its charge poorly, so its correction is less sure.", "Cl_Se–v_Se(0) is counted, in r²SCAN+rVV10 and the runs that start from it, with another shape. There: One Cl lies 0.19 Å outwards and 0.47 Å sideways from a site of Se, with 2 Pt at 2.48 Å. From it, that site's other neighbours are 1 Pt at 3.07 Å. A site of Se is empty, and around it Pt–Pt is 3.51 and 3.56 (×2) Å, against 3.68 Å in the perfect sheet. The two sites are 3.68 Å apart, in one plane of atoms.", "Cl_Se–v_Se(-1) is counted, in r²SCAN+rVV10 and the runs that start from it, with a net spin of 2 μB.", "Cl_Se–v_Se(-1) has another spin within 0.05 eV in HSE06, so its spin is undecided.", "Cl_Se–v_Se(-1) has opposed moments in HSE06, which favours them, so it may be a broken-symmetry stand-in for the true spin state. Its largest moment is 0.4 μB there, and 0.4 in r²SCAN+rVV10.", "In HSE06 the level to the charge -2 lies well inside the conduction band, and isn't listed."], "host_values": {"lattice_constants_Å": {"HSE06": [3.692], "r²SCAN+rVV10": [3.684], "rev-vdW-DF2": [3.719]}, "bonds_in_HSE06_Å": {"Pt–Se": [2.5]}, "band_gap_eV": {"HSE06": 1.98, "screened hybrid": 2.47, "r²SCAN+rVV10": 1.57, "rev-vdW-DF2": 1.3, "r²SCAN+rVV10 with spin–orbit coupling": 1.4, "G₀W₀ from r²SCAN, on HSE06's structure": 2.35}, "valence_band_from_the_vacuum_eV": {"HSE06": -6.13, "screened hybrid": -6.44, "r²SCAN+rVV10": -5.95, "rev-vdW-DF2": -5.86, "r²SCAN+rVV10 with spin–orbit coupling": -5.75}, "static_screening_length_in_r²SCAN+rVV10_Å": 45.9, "formation_energy_eV_per_formula_unit": {"HSE06": -1.55, "r²SCAN+rVV10": -1.06, "rev-vdW-DF2": -0.88}}, "formation_energy_when_neutral_eV": {"caution": "Some of these results are doubtful; see the notes after them.", "from Cl₂ gas and solid Se (P3_121)": {"HSE06": 2.53, "r²SCAN+rVV10": 2.26, "rev-vdW-DF2": 2.04, "r²SCAN+rVV10 in the large cell": 2.39}, "on the two limits": "They are lower bounds, since a guest's own compounds with the host's elements may form first, which can raise them by several eV.", "Pt-rich, with Cl from Cl₂ gas": {"HSE06": 0.98, "r²SCAN+rVV10": 1.19, "rev-vdW-DF2": 1.16}, "Se-rich, with Cl from Cl₂ gas": {"HSE06": 2.53, "r²SCAN+rVV10": 2.26, "rev-vdW-DF2": 2.04}, "notes_on_the_results": {"caution": ["The defect overlaps its images, so this value depends on the cell's size. In r²SCAN+rVV10 it moves by +0.17 eV from Γ to the zone's boundary. At the charge 0, r²SCAN+rVV10 has another shape or spin than HSE06, and rev-vdW-DF2 starts from that."]}}, "energy_to_part_it_into_its_two_neutral_defects_eV": {"HSE06": 0.16, "r²SCAN+rVV10": 0.11, "rev-vdW-DF2": 0.11}, "charge_with_the_Fermi_level_at_mid_gap": {"HSE06": "0", "screened hybrid": "0", "r²SCAN+rVV10": "0", "rev-vdW-DF2": "+1 or 0"}, "charges_stable_within_the_gap": {"HSE06": [1, 0, -1], "screened hybrid": [1, 0, -1]}, "charge_transition_levels": [{"transition": "(+2/+1)", "from_the_vacuum_eV": {"HSE06": -6.54, "screened hybrid": -6.59, "r²SCAN+rVV10": -6.61, "rev-vdW-DF2": -6.6, "r²SCAN+rVV10 with spin–orbit coupling": -6.59, "r²SCAN+rVV10 in the large cell": -6.62}, "above_the_valence_band_eV": {"HSE06": -0.41, "screened hybrid": -0.15, "r²SCAN+rVV10": -0.66, "rev-vdW-DF2": -0.74, "r²SCAN+rVV10 with spin–orbit coupling": -0.84, "r²SCAN+rVV10 in the large cell": -0.67}, "below_the_conduction_band_eV": {"HSE06": 2.39, "screened hybrid": 2.62, "r²SCAN+rVV10": 2.23, "rev-vdW-DF2": 2.04, "r²SCAN+rVV10 with spin–orbit coupling": 2.23, "r²SCAN+rVV10 in the large cell": 2.24}}, {"transition": "(+1/0)", "caution": "Some of these results are doubtful; see the notes after them.", "from_the_vacuum_eV": {"HSE06": -5.36, "screened hybrid": -5.34, "r²SCAN+rVV10": -5.29, "rev-vdW-DF2": -5.31, "r²SCAN+rVV10 with spin–orbit coupling": -5.29, "r²SCAN+rVV10 in the large cell": -5.26}, "above_the_valence_band_eV": {"HSE06": 0.78, "screened hybrid": 1.1, "r²SCAN+rVV10": 0.66, "rev-vdW-DF2": 0.55, "r²SCAN+rVV10 with spin–orbit coupling": 0.46, "r²SCAN+rVV10 in the large cell": 0.69}, "below_the_conduction_band_eV": {"HSE06": 1.2, "screened hybrid": 1.37, "r²SCAN+rVV10": 0.92, "rev-vdW-DF2": 0.75, "r²SCAN+rVV10 with spin–orbit coupling": 0.93, "r²SCAN+rVV10 in the large cell": 0.88}, "notes_on_the_results": {"caution": ["At the charge 0, r²SCAN+rVV10 has another shape or spin than HSE06, and rev-vdW-DF2 starts from that."]}}, {"transition": "(0/-1)", "from_the_vacuum_eV": {"HSE06": -4.58, "screened hybrid": -4.6, "r²SCAN+rVV10": -4.5, "rev-vdW-DF2": -4.48, "r²SCAN+rVV10 with spin–orbit coupling": -4.48, "r²SCAN+rVV10 in the large cell": -4.51}, "above_the_valence_band_eV": {"HSE06": 1.56, "screened hybrid": 1.85, "r²SCAN+rVV10": 1.46, "rev-vdW-DF2": 1.38, "r²SCAN+rVV10 with spin–orbit coupling": 1.27, "r²SCAN+rVV10 in the large cell": 1.44}, "below_the_conduction_band_eV": {"HSE06": 0.42, "screened hybrid": 0.63, "r²SCAN+rVV10": 0.12, "rev-vdW-DF2": -0.07, "r²SCAN+rVV10 with spin–orbit coupling": 0.13, "r²SCAN+rVV10 in the large cell": 0.13}, "notes_on_the_results": {"caution": ["At the charge 0, r²SCAN+rVV10 has another shape or spin than HSE06, and rev-vdW-DF2 starts from that. At the charge -1, r²SCAN+rVV10 has another shape or spin than HSE06, and rev-vdW-DF2 starts from that."]}}], "agreement_of_the_methods": "HSE06, r²SCAN+rVV10 and rev-vdW-DF2 agree on the sign of the formation energy from the elements, and span 0.49 eV, or 19% of the largest. HSE06, screened hybrid, r²SCAN+rVV10 and rev-vdW-DF2 agree on its charge at mid-gap, though a level lies close to there. From the vacuum, the 4 functionals' (+2/+1) levels span 0.07 eV, or 4% of HSE06's gap. From the vacuum, the 4 functionals' (+1/0) levels span 0.07 eV, or 4% of HSE06's gap. From the vacuum, the 4 functionals' (0/-1) levels span 0.12 eV, or 6% of HSE06's gap.", "states": [{"charge": 2, "method": "HSE06", "net_spin_μB": 1, "structure": "One Cl lies 0.05 Å outwards and 0.08 Å sideways from a site of Se, with 3 Pt at 2.52 (×2) and 2.55 Å. A site of Se is empty, and around it Pt–Pt is 3.62 and 3.66 (×2) Å, against 3.69 Å in the perfect sheet. The two sites are 3.70 Å apart, in one plane of atoms.", "largest_moments_μB": ["Se 0.18", "Pt 0.17", "Se 0.11", "Pt 0.08", "Se 0.08", "Se 0.06", "Pt 0.05"], "Bader_charges_e": ["Cl -0.37"], "one_electron_levels_in_the_gap_eV": {"HSE06": ["0.17: up, filled, 68% on Se, 31% on Pt", "1.20: up, empty, 55% on Se, 44% on Pt", "1.40: up, empty, 55% on Se, 44% on Pt", "1.81: up, empty, 53% on Se, 40% on Pt, 7% on Cl", "1.91: up, empty, 55% on Se, 39% on Pt, 6% on Cl", "0.70: down, empty, 62% on Se, 37% on Pt", "1.58: down, empty, 53% on Se, 44% on Pt", "1.62: down, empty, 56% on Se, 43% on Pt", "1.85: down, empty, 55% on Se, 40% on Pt, 6% on Cl", "1.92: down, empty, 55% on Se, 39% on Pt, 6% on Cl"], "r²SCAN+rVV10 with spin–orbit coupling": ["0.14: empty", "0.68: empty", "0.87 (×2): empty", "1.03: empty", "1.17 (×2): empty", "1.25 (×2): empty", "1.39: empty"]}, "charge_correction_eV": 2.84, "nearest_atoms": ["Cl 0.90 -1.57 1.35", "Pt 0.94 -3.75 0.03", "Pt 2.78 -0.56 0.01", "Pt -2.72 2.61 -0.06", "Pt -0.92 -0.53 -0.06", "Pt 0.94 2.63 -0.06", "Se -2.69 0.48 -1.31", "Se 2.80 -2.69 -1.30", "Se -0.90 -2.70 -1.31", "Se -0.89 3.69 -1.33", "Se 0.94 0.51 -1.34", "Se -2.72 -1.58 1.28", "Se -2.73 4.70 1.27", "Se 2.73 1.57 1.30", "Se 0.92 4.71 1.29", "Se -4.54 1.57 1.27", "Se 4.62 -1.62 1.32", "Se 2.78 -4.82 1.32", "Se -0.90 -4.82 1.33"]}, {"charge": 1, "method": "HSE06", "net_spin_μB": 0, "structure": "One Cl lies 0.07 Å sideways from a site of Se, with 3 Pt at 2.50, 2.53 and 2.57 Å. A site of Se is empty, and around it Pt–Pt is 3.57 and 3.59 (×2) Å, against 3.69 Å in the perfect sheet. The two sites are 3.70 Å apart, in one plane of atoms.", "Bader_charges_e": ["Cl -0.38"], "one_electron_levels_in_the_gap_eV": {"HSE06": ["0.41: filled, 64% on Se, 35% on Pt", "1.50: empty, 53% on Se, 45% on Pt", "1.63: empty, 55% on Se, 44% on Pt", "1.87: empty, 54% on Se, 40% on Pt, 6% on Cl"], "r²SCAN+rVV10 with spin–orbit coupling": ["0.14 (×2): filled", "0.91 (×2): empty", "1.08 (×2): empty", "1.21 (×2): empty", "1.28 (×2): empty"]}, "charge_correction_eV": 0.71, "nearest_atoms": ["Cl 0.91 -1.57 1.32", "Pt 0.94 -3.75 0.03", "Pt -0.93 -0.49 -0.11", "Pt 2.76 -0.56 -0.02", "Pt -2.71 2.60 -0.10", "Pt 0.89 2.61 -0.10", "Se -2.71 0.51 -1.35", "Se -0.89 -2.71 -1.32", "Se 2.79 -2.71 -1.31", "Se 0.93 0.51 -1.39", "Se -0.91 3.69 -1.38", "Se -2.71 -1.54 1.24", "Se 2.69 1.56 1.28", "Se 0.89 4.70 1.27", "Se -2.72 4.70 1.26", "Se -4.54 1.57 1.26", "Se 4.60 -1.62 1.30", "Se -0.91 -4.80 1.33", "Se 2.78 -4.81 1.33"]}, {"charge": 0, "method": "HSE06", "net_spin_μB": 1, "structure": "One Cl lies 0.05 Å sideways from a site of Se, with 3 Pt at 2.51 and 2.54 (×2) Å. A site of Se is empty, and around it Pt–Pt is 3.65 (×2) and 3.69 Å, against 3.69 Å in the perfect sheet. The two sites are 3.69 Å apart, in one plane of atoms.", "largest_moments_μB": ["Se 0.35", "Pt 0.35", "Pt 0.34", "Se 0.32", "Se -0.27", "Pt -0.26"], "Bader_charges_e": ["Cl -0.39"], "one_electron_levels_in_the_gap_eV": {"HSE06": ["0.21: up, filled, 70% on Se, 29% on Pt", "0.71: up, filled, 60% on Se, 40% on Pt", "1.75: up, empty, 53% on Se, 43% on Pt", "1.91: up, empty, 54% on Se, 40% on Pt, 6% on Cl", "0.49: down, filled, 63% on Se, 36% on Pt", "1.66: down, empty, 53% on Se, 45% on Pt", "1.85: down, empty, 53% on Se, 41% on Pt, 5% on Cl"], "r²SCAN+rVV10 with spin–orbit coupling": ["0.19 (×2): filled", "0.53: filled", "0.97: empty", "1.03: empty", "1.11: empty", "1.19: empty", "1.36 (×2): empty", "1.39: empty"]}, "nearest_atoms": ["Cl 0.90 -1.59 1.31", "Pt 2.76 -0.53 -0.01", "Pt 0.94 -3.76 0.03", "Pt -2.73 2.64 -0.05", "Pt 0.92 2.66 -0.06", "Pt -0.94 -0.53 -0.08", "Se -2.70 0.53 -1.29", "Se 0.90 0.55 -1.33", "Se -0.91 3.70 -1.31", "Se 2.78 -2.70 -1.30", "Se -0.88 -2.82 -1.37", "Se -2.73 -1.57 1.25", "Se 2.73 1.60 1.26", "Se -2.73 4.75 1.27", "Se -4.56 1.58 1.27", "Se 0.93 4.75 1.26", "Se 4.61 -1.60 1.30", "Se 2.80 -4.80 1.35", "Se -0.91 -4.80 1.33"], "next_states_found": [{"higher_by_eV": {"HSE06": 0.04}, "net_spin_μB": 1, "structure": "One Cl lies 0.23 Å outwards and 0.52 Å sideways from a site of Se, with 2 Pt at 2.46 Å. From it, that site's other neighbours are 1 Pt at 3.12 Å. A site of Se is empty, and around it Pt–Pt is 3.51 and 3.58 (×2) Å, against 3.69 Å in the perfect sheet. The two sites are 3.70 Å apart, in one plane of atoms."}, {"higher_by_eV": {"HSE06": 0.23}, "net_spin_μB": 3, "structure": "One Cl lies on a site of Se, with 3 Pt at 2.50 and 2.52 (×2) Å. A site of Se is empty, and around it Pt–Pt is 3.70 (×2) and 3.72 Å, against 3.69 Å in the perfect sheet. The two sites are 3.69 Å apart, in one plane of atoms."}]}, {"charge": -1, "method": "HSE06", "net_spin_μB": 0, "structure": "One Cl lies 0.24 Å outwards and 0.49 Å sideways from a site of Se, with 2 Pt at 2.46 Å. From it, that site's other neighbours are 1 Pt at 3.11 Å. A site of Se is empty, and around it Pt–Pt is 3.58, 3.64 and 3.68 Å, against 3.69 Å in the perfect sheet. The two sites are 3.69 Å apart, in one plane of atoms.", "largest_moments_μB": ["Pt 0.43", "Se 0.35", "Pt -0.35", "Se -0.35", "Se -0.33", "Pt -0.32", "Pt 0.28"], "Bader_charges_e": ["Cl -0.43"], "one_electron_levels_in_the_gap_eV": {"HSE06": ["0.45: up, filled, 59% on Se, 38% on Pt", "0.61: up, filled, 62% on Se, 37% on Pt", "1.75: up, empty, 56% on Se, 44% on Pt", "0.25: down, filled, 68% on Se, 32% on Pt", "0.77: down, filled, 60% on Se, 40% on Pt", "1.76: down, empty, 49% on Se, 47% on Pt"], "r²SCAN+rVV10 with spin–orbit coupling": ["0.22: filled", "0.40: filled", "0.55: filled", "0.80: filled", "1.06: empty", "1.24: empty", "1.33: empty"]}, "charge_correction_eV": 0.74, "nearest_atoms": ["Cl 0.90 -1.35 1.57", "Pt -0.90 -0.69 0.03", "Pt 2.76 -0.71 0.10", "Pt -2.73 2.39 -0.04", "Pt 0.95 2.45 -0.01", "Pt 0.95 -4.03 -0.01", "Se 2.76 -2.85 -1.21", "Se 0.93 0.34 -1.25", "Se -0.85 -2.91 -1.25", "Se -2.69 0.28 -1.26", "Se -0.89 3.45 -1.29", "Se 2.77 1.45 1.33", "Se -2.72 -1.79 1.31", "Se -2.73 4.51 1.27", "Se -4.56 1.37 1.28", "Se 4.62 -1.84 1.36", "Se 0.94 4.56 1.28", "Se -0.87 -5.06 1.29", "Se 2.77 -5.06 1.30"], "next_states_found": [{"higher_by_eV": {"HSE06": 0.01}, "net_spin_μB": 2, "structure": "One Cl lies 0.25 Å outwards and 0.51 Å sideways from a site of Se, with 2 Pt at 2.45 and 2.47 Å. From it, that site's other neighbours are 1 Pt at 3.14 Å. A site of Se is empty, and around it Pt–Pt is 3.57, 3.64 and 3.68 Å, against 3.69 Å in the perfect sheet. The two sites are 3.70 Å apart, in one plane of atoms."}, {"higher_by_eV": {"HSE06": 0.13}, "net_spin_μB": 2, "structure": "One Cl lies 0.06 Å sideways from a site of Se, with 3 Pt at 2.49 (×2) and 2.54 Å. A site of Se is empty, and around it Pt–Pt is 3.62 (×2) and 3.68 Å, against 3.69 Å in the perfect sheet. The two sites are 3.70 Å apart, in one plane of atoms. Of the host's atoms, these have drawn apart: Pt–Se from 2.50 to 2.97 Å."}]}], "lowest_neutral_shapes_of_the_search": [{"method": "r²SCAN+rVV10, roughly, in the small cell", "above_the_lowest_eV": 0.0, "net_spin_μB": 1, "structure": "One Cl lies 0.05 Å sideways from a site of Se, with 3 Pt at 2.51 and 2.55 (×2) Å. A site of Se is empty, and around it Pt–Pt is 3.62 (×2) and 3.64 Å, against 3.68 Å in the perfect sheet. The two sites are 3.69 Å apart, in one plane of atoms."}, {"method": "r²SCAN+rVV10, roughly, in the small cell", "above_the_lowest_eV": 0.04, "net_spin_μB": 1, "structure": "One Cl lies 0.19 Å outwards and 0.49 Å sideways from a site of Se, with 2 Pt at 2.48 Å. From it, that site's other neighbours are 1 Pt at 3.07 Å. A site of Se is empty, and around it Pt–Pt is 3.52, 3.54 and 3.59 Å, against 3.68 Å in the perfect sheet. The two sites are 3.68 Å apart, in one plane of atoms."}], "run_times": ["r²SCAN+rVV10 single point in our DFT code (36 atoms): 16 s on 4 vCPUs (AMD EPYC).", "r²SCAN+rVV10 rough relaxations of the search, up to eight in turn, in our DFT code, 20 runs (35 atoms): 31 to 1,592 s each on 4 vCPUs (AMD EPYC 9755).", "relaxations with a learned potential, and not DFT (35 atoms): 2 s on one shared H100.", "r²SCAN+rVV10 single point in our DFT code, 7 runs (74 to 75 atoms): 33 to 196 s each on 16 vCPUs (AMD EPYC, AMD EPYC 9755).", "r²SCAN+rVV10 relaxation in our DFT code, 18 runs (74 atoms): 119 to 827 s each on 16 vCPUs (AMD EPYC 9755, Intel Xeon 6975P-C, Intel Xeon Platinum 8259CL, Intel Xeon Platinum 8488C).", "HSE06 single point in our DFT code (75 atoms): 15 s on one H200.", "HSE06 relaxation in our DFT code, 18 runs (74 atoms): 12 to 38 s each on one H100.", "HSE06 search for a lower electronic state in our DFT code, 7 runs (74 atoms): 28 to 58 s each on one H100.", "r²SCAN+rVV10 search for a lower electronic state in our DFT code, 8 runs (74 atoms): 292 to 1,718 s each on 16 vCPUs (AMD EPYC 9755, Intel Xeon 6975P-C).", "screened hybrid single point in our DFT code (75 atoms): 23 s on one H200.", "screened hybrid single point with a search for a lower electronic state in our DFT code, 5 runs (74 atoms): 46 to 114 s each on one H100.", "rev-vdW-DF2 single point in our DFT code (75 atoms): 21 s on 16 vCPUs (AMD EPYC).", "rev-vdW-DF2 relaxation with a search for a lower electronic state in our DFT code, 5 runs (74 atoms): 65 to 231 s each on 16 vCPUs (AMD EPYC 9755, Intel Xeon 6975P-C).", "r²SCAN+rVV10 spin–orbit single point in our DFT code (75 atoms): 12 s on one H100.", "r²SCAN+rVV10 spin–orbit single point with a search for a lower electronic state in our DFT code, 5 runs (74 atoms): 19 to 50 s each on one H100.", "r²SCAN+rVV10 single point in our DFT code (192 atoms): 16 s on one H200.", "r²SCAN+rVV10 relaxation in our DFT code, 5 runs (191 atoms): 19 to 38 s each on one H100."]}